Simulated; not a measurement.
{"material": "Ru₂P on AlAs(001)", "family": "metallic compounds on III–V and II–VI semiconductors", "design": {"semiconductor": "AlAs", "face": "(001)", "contact": "Ru2P"}, "name": "Ru₂P on AlAs(001)", "semiconductor": "AlAs", "semiconductor_face": "(001)", "contact": "Ru2P", "contact_structure": "relaxed from COD 9009203", "contact_space_group": "Pnma", "spin": "none, so any magnetic order is left out", "terminating_element": null, "segregated_element": null, "method": "Periodic cells of alternating semiconductor and contact, each with two interfaces and its own orientation of the contact, which takes the strain. The learned potential PET-MAD chose each cell's endings and arrangement. Our DFT code then relaxed all but the semiconductor's middle in r²SCAN (PAW, 480 eV). A barrier joins r²SCAN's Fermi level to the bulk's HSE06 band edges through the electrostatic potential in that middle, with spin–orbit coupling in the valence edge. It and the interface energy are means of the cell's two interfaces. The interface energy is against the bulk semiconductor and the strained contact, whose strain energy is the learned potential's, at the chemical potentials given, which are in the middle of any range that is left free, and against the pure element for any added atoms. That with no reservoir has each cell at the potentials that favour it least, of those that the two crystals allow. A relaxation has settled once its forces are under 0.12 eV/Å and the next step promises under 0.03 eV, or once they are under 0.35 eV/Å and two steps have gained under 0.03 eV.", "check_against_measurements": {"summary": "This method failed its comparison with measurements on such contacts. Against 47 published barriers of cleanly laid contacts on III–V crystals, nearly all pure metals and two on an antimony-covered face, it was 0.30 eV off (root mean square), and 0.19 eV too low on average. The difference between two contacts on one crystal was 0.22 eV off, which is worse than the 0.17 eV of predicting none, though the difference between two semiconductors under one metal did beat that. These compounds, the ordered alloys and interface energies are unchecked. So these values are this method's, and aren't known to be a real contact's.", "properties": {}}, "notes": ["arsenic's chemical potential is against its layers as r²SCAN relaxed them, which lie much further apart than in grey arsenic", "every interface is clean and at 0 K; the search lets the outer 3 to 4 Å of each crystal mix, which for a reactive metal can take up most or all of the contact, as that may be only 11 Å thick", "the search is short and can miss the lowest arrangement, and the barriers have no image lowering or band bending", "the k-mesh is shifted to leave out the zone's centre, so states at a band's very edge aren't sampled; a negative barrier means that the Fermi level lies in the band, and its size is rough", "VASP supplied the band edges' small steps from the k-mesh to the true extrema, and the spin–orbit shift"], "electron_barrier_eV": 0.61, "hole_barrier_eV": 1.39, "hse06_band_gap_eV": 1.99, "interface_energy_J_per_m2": 1.01, "interface_energy_with_no_reservoir_J_per_m2": 1.48, "values_are": "means over the cells", "cells_without_a_result": 0, "barrier_standard_error_eV": 0.1, "barrier_standard_error_is": "from the 0.14 eV by which such a contact's cells usually scatter", "chemical_potentials_against_the_elements_eV": {"Al": -0.63, "As": -0.63, "Ru": -0.33, "P": -0.66}, "cells": [{"contact_face": "(001)", "contact_strains_percent": [4.0, 3.0], "area_angstrom2": 96.7, "formula": "Al55As48P32Ru65", "electron_barrier_eV": 0.59, "hole_barrier_eV": 1.4, "interface_energy_J_per_m2": 1.03, "rough_electron_barriers_at_the_semiconductors_upper_and_lower_faces_from_the_field_in_its_middle_eV": [0.69, 0.49], "depth_of_the_deepest_atom_whose_bonding_differs_from_the_bulks_angstrom": 4.1, "k_mesh": [4, 2, 1], "largest_force_eV_per_angstrom": 0.102, "relaxation_settled": true, "thickest_mixed_layer_angstrom": 0.8, "contact_atoms": 97, "contact_atoms_over_3.6_angstrom_from_the_semiconductors": 61, "structure_from_the_learned_potential": {"lattice_angstrom": [[8.028, 0.0, 0.0], [0.0, 12.041, 0.0], [-2.003, -0.956, 37.695]], "species": ["Ru", "Ru", "Ru", "Ru", "P", "P", "P", "P", "Ru", "Ru", "Ru", "Ru", "Ru", "Ru", "Ru", "P", "Ru", "P", "P", "P", "Ru", "Ru", "Ru", "Ru", "Al", "Al", "Al", "Al", "Al", "Al", "Al", "Ru", "As", "As", "As", "As", "As", "As", "Al", "Al", "Al", "Al", "Al", "Al", "As", "As", "As", "As", "As", "As", "Al", "Al", "Al", "Al", "Al", "Al", "As", "As", "As", "As", "As", "As", "Al", "Al", "Al", "Al", "Al", "Al", "As", "As", "As", "As", "As", "As", "Al", "Al", "Al", "Al", "Al", "Al", "As", "As", "As", "As", "As", "As", "Al", "Al", "Al", "Al", "Al", "Al", "As", "As", "As", "As", "As", "As", "Al", "Al", "Al", "Al", "Al", "Al", "As", "As", "As", "As", "As", "As", "Al", "Al", "Al", "Al", "Al", "Al", "As", "As", "As", "As", "As", "As", "Al", "Al", "Al", "Al", "Al", "Al", "Ru", "Ru", "Ru", "Ru", "P", "P", "P", "P", "Ru", "Ru", "Ru", "Ru", "Ru", "Ru", "Ru", "Ru", "P", "P", "P", "P", "Ru", "Ru", "Ru", "Ru", "Ru", "Ru", "Ru", "Ru", "P", "P", "P", "P", "Ru", "Ru", "Ru", "Ru", "Ru", "Ru", "Ru", "Ru", "P", "P", "P", "P", "Ru", "Ru", "Ru", "Ru", "Ru", "Ru", "Ru", "Ru", "P", "P", "P", "P", "Ru", "Ru", "Ru", "Ru", "Ru", "Ru", "Ru", "Ru", "P", "P", "P", "P", "Ru", "Ru", "Ru", "Ru"], "cartesian_positions_angstrom": [[4.009, 3.121, -13.493], [8.021, 9.333, -13.441], [8.022, 3.082, -13.486], [4.009, 9.103, -13.373], [1.982, 1.53, -13.187], [6.031, 1.53, -13.187], [2.08, 7.529, -13.11], [5.942, 7.531, -13.109], [2.007, 5.248, -12.93], [6.011, 5.25, -12.928], [6.002, 11.291, -12.9], [2.012, 11.291, -12.898], [8.024, 6.956, -11.987], [4.004, 0.871, -11.798], [-0.01, 0.803, -11.784], [8.023, 4.607, -11.822], [4.008, 6.785, -11.701], [4.007, 4.497, -11.704], [4.007, 10.558, -11.638], [8.02, 10.451, -11.468], [1.98, 9.02, -11.356], [6.033, 9.022, -11.354], [2.016, 2.986, -11.355], [5.979, 2.985, -11.354], [1.999, 0.544, -10.411], [6.01, 0.542, -10.411], [6.216, 6.503, -10.197], [1.807, 6.499, -10.195], [-0.015, 2.631, -10.061], [4.009, 8.492, -10.014], [4.0, 2.587, -9.969], [8.023, 8.257, -9.584], [1.986, 4.224, -8.845], [6.044, 4.225, -8.847], [1.993, 9.221, -8.682], [6.026, 9.223, -8.677], [2.013, 11.689, -8.198], [6.012, 11.691, -8.196], [4.016, 4.076, -7.285], [8.028, 3.958, -7.255], [8.026, 7.888, -7.223], [4.012, 8.252, -7.214], [4.012, 0.012, -6.906], [8.027, -0.143, -6.879], [4.013, 2.132, -5.721], [4.015, 6.112, -5.85], [4.013, 10.043, -5.573], [8.028, 2.006, -5.719], [8.029, 5.927, -5.747], [8.027, 9.839, -5.612], [6.021, 10.034, -4.257], [6.021, 2.007, -4.257], [6.021, 6.021, -4.257], [2.007, 10.034, -4.257], [2.007, 2.007, -4.257], [2.007, 6.021, -4.257], [6.021, 0.0, -2.838], [6.021, 4.014, -2.838], [6.021, 8.028, -2.838], [2.007, 12.041, -2.838], [2.007, 4.014, -2.838], [2.007, 8.028, -2.838], [0.0, 8.028, -1.419], [0.0, 0.0, -1.419], [0.0, 4.014, -1.419], [4.014, 8.028, -1.419], [4.014, 0.0, -1.419], [4.014, 4.014, -1.419], [0.0, 10.034, 0.0], [0.0, 2.007, 0.0], [0.0, 6.021, 0.0], [4.014, 10.034, 0.0], [4.014, 2.007, 0.0], [4.014, 6.021, 0.0], [2.007, 6.021, 1.419], [2.007, 10.034, 1.419], [2.007, 2.007, 1.419], [6.021, 6.021, 1.419], [6.021, 10.034, 1.419], [6.021, 2.007, 1.419], [2.007, 8.028, 2.838], [2.007, 0.0, 2.838], [2.007, 4.014, 2.838], [6.021, 8.028, 2.838], [6.021, 0.0, 2.838], [6.021, 4.014, 2.838], [4.014, 4.014, 4.257], [4.014, 8.028, 4.257], [4.014, 0.0, 4.257], [8.028, 4.014, 4.257], [8.028, 8.028, 4.257], [8.028, 0.0, 4.257], [4.015, 6.048, 5.701], [4.013, 10.002, 5.695], [4.014, 2.011, 5.661], [8.028, 6.048, 5.7], [8.027, 10.002, 5.695], [8.028, 2.011, 5.661], [2.007, 2.029, 7.055], [6.021, 2.029, 7.055], [2.006, 9.958, 7.112], [6.02, 9.958, 7.112], [2.008, 6.085, 7.124], [6.022, 6.084, 7.124], [2.007, 12.016, 8.409], [6.021, 12.016, 8.41], [2.01, 4.052, 8.467], [6.024, 4.052, 8.467], [6.019, 8.024, 8.716], [2.006, 8.024, 8.716], [4.014, 12.016, 9.771], [0.0, 12.016, 9.771], [0.004, 4.028, 9.858], [4.017, 4.028, 9.858], [4.012, 8.009, 10.196], [-0.002, 8.009, 10.196], [4.02, 1.96, 11.114], [0.007, 1.96, 11.114], [4.015, 10.221, 11.448], [0.002, 10.221, 11.448], [8.021, 5.862, 11.54], [4.007, 5.862, 11.54], [2.014, 2.21, 12.442], [6.028, 2.21, 12.44], [6.014, 4.964, 12.816], [2.0, 4.964, 12.816], [2.007, 10.399, 12.896], [6.021, 10.401, 12.895], [4.011, 11.216, 14.216], [-0.003, 11.216, 14.216], [8.022, 5.478, 14.242], [4.008, 5.478, 14.242], [2.001, 0.783, 14.398], [6.014, 0.783, 14.398], [6.014, 6.921, 14.551], [2.001, 6.921, 14.55], [2.005, 3.238, 14.674], [6.018, 3.237, 14.672], [6.015, 9.183, 14.987], [2.002, 9.182, 14.988], [4.011, 1.446, 15.642], [-0.003, 1.446, 15.642], [4.01, 7.474, 15.903], [8.023, 7.475, 15.903], [-0.003, 3.768, 15.803], [4.011, 3.768, 15.803], [4.008, 9.77, 15.953], [8.022, 9.77, 15.953], [6.015, 5.47, 16.299], [2.001, 5.472, 16.301], [2.005, 11.652, 16.356], [6.018, 11.65, 16.355], [2.003, 2.342, 17.428], [2.003, 8.336, 17.674], [6.017, 2.338, 17.421], [6.017, 8.328, 17.664], [8.027, 6.63, 17.947], [8.025, 0.62, 17.747], [4.007, 6.63, 17.947], [4.009, 0.62, 17.747], [-0.002, 4.335, 18.024], [-0.002, 10.383, 18.108], [4.009, 4.335, 18.024], [4.009, 10.383, 18.108], [2.003, 6.016, 19.114], [2.002, 0.018, 19.115], [6.016, 6.009, 19.103], [6.016, 0.025, 19.113], [2.002, 3.697, 19.26], [2.003, 9.792, 19.404], [6.016, 3.695, 19.245], [6.017, 9.802, 19.371], [0.002, 8.051, 19.687], [-0.002, 2.072, 19.499], [4.005, 8.051, 19.687], [4.01, 2.072, 19.499], [-0.007, 5.068, 20.922], [0.004, 11.028, 20.925], [4.017, 5.068, 20.922], [4.006, 11.028, 20.925], [2.006, 6.752, 21.245], [2.006, 0.739, 21.222], [6.02, 6.732, 21.237], [6.019, 0.718, 21.229], [2.006, 3.039, 21.421], [2.005, 9.046, 21.534], [6.019, 3.022, 21.394], [6.019, 9.03, 21.486], [-0.017, 7.314, 22.461], [-0.002, 1.312, 22.368], [4.03, 7.314, 22.461], [4.015, 1.313, 22.368], [0.001, 3.605, 22.626], [-0.024, 9.608, 22.684], [4.011, 3.606, 22.627], [4.036, 9.608, 22.683], [2.008, 5.352, 23.027], [2.007, 11.4, 23.036], [6.021, 5.265, 22.962], [6.021, 11.372, 23.046]]}, "structure_relaxed_in_r2scan": {"lattice_angstrom": [[8.028, 0.0, 0.0], [0.0, 12.041, 0.0], [-2.006, -1.003, 37.73]], "species": ["Ru", "Ru", "Ru", "Ru", "P", "P", "P", "P", "Ru", "Ru", "Ru", "Ru", "Ru", "Ru", "Ru", "P", "Ru", "P", "P", "P", "Ru", "Ru", "Ru", "Ru", "Al", "Al", "Al", "Al", "Al", "Al", "Al", "Ru", "As", "As", "As", "As", "As", "As", "Al", "Al", "Al", "Al", "Al", "Al", "As", "As", "As", "As", "As", "As", "Al", "Al", "Al", "Al", "Al", "Al", "As", "As", "As", "As", "As", "As", "Al", "Al", "Al", "Al", "Al", "Al", "As", "As", "As", "As", "As", "As", "Al", "Al", "Al", "Al", "Al", "Al", "As", "As", "As", "As", "As", "As", "Al", "Al", "Al", "Al", "Al", "Al", "As", "As", "As", "As", "As", "As", "Al", "Al", "Al", "Al", "Al", "Al", "As", "As", "As", "As", "As", "As", "Al", "Al", "Al", "Al", "Al", "Al", "As", "As", "As", "As", "As", "As", "Al", "Al", "Al", "Al", "Al", "Al", "Ru", "Ru", "Ru", "Ru", "P", "P", "P", "P", "Ru", "Ru", "Ru", "Ru", "Ru", "Ru", "Ru", "Ru", "P", "P", "P", "P", "Ru", "Ru", "Ru", "Ru", "Ru", "Ru", "Ru", "Ru", "P", "P", "P", "P", "Ru", "Ru", "Ru", "Ru", "Ru", "Ru", "Ru", "Ru", "P", "P", "P", "P", "Ru", "Ru", "Ru", "Ru", "Ru", "Ru", "Ru", "Ru", "P", "P", "P", "P", "Ru", "Ru", "Ru", "Ru", "Ru", "Ru", "Ru", "Ru", "P", "P", "P", "P", "Ru", "Ru", "Ru", "Ru"], "cartesian_positions_angstrom": [[4.01, 3.128, -13.508], [8.024, 9.229, -13.421], [8.025, 3.05, -13.485], [4.011, 9.114, -13.431], [1.982, 1.538, -13.222], [6.039, 1.538, -13.222], [2.084, 7.54, -13.138], [5.937, 7.541, -13.138], [2.013, 5.249, -12.927], [6.009, 5.25, -12.927], [6.006, 11.266, -12.896], [2.014, 11.266, -12.896], [8.025, 6.902, -11.926], [4.01, 0.839, -11.831], [-0.004, 0.768, -11.769], [8.025, 4.585, -11.839], [4.01, 6.77, -11.683], [4.011, 4.496, -11.726], [4.01, 10.537, -11.667], [8.025, 10.431, -11.504], [2.013, 9.004, -11.358], [6.009, 9.005, -11.356], [2.024, 2.977, -11.315], [5.993, 2.976, -11.315], [2.018, 0.542, -10.415], [6.002, 0.541, -10.415], [6.237, 6.529, -10.134], [1.786, 6.529, -10.134], [-0.005, 2.567, -10.036], [4.011, 8.368, -9.898], [4.009, 2.482, -9.941], [8.025, 8.325, -9.583], [1.98, 4.228, -8.882], [6.047, 4.228, -8.883], [1.994, 9.222, -8.616], [6.03, 9.223, -8.617], [2.026, 11.772, -8.194], [6.001, 11.772, -8.193], [4.014, 4.045, -7.303], [8.028, 3.987, -7.274], [8.027, 7.963, -7.216], [4.013, 8.157, -7.21], [4.014, 0.022, -6.883], [8.028, -0.075, -6.893], [4.013, 2.13, -5.686], [4.013, 6.058, -5.803], [4.013, 10.007, -5.586], [8.027, 2.052, -5.696], [8.027, 5.971, -5.758], [8.027, 9.897, -5.611], [6.021, 10.034, -4.257], [6.021, 2.007, -4.257], [6.021, 6.021, -4.257], [2.007, 10.034, -4.257], [2.007, 2.007, -4.257], [2.007, 6.021, -4.257], [6.021, 0.0, -2.838], [6.021, 4.014, -2.838], [6.021, 8.028, -2.838], [2.007, 12.041, -2.838], [2.007, 4.014, -2.838], [2.007, 8.028, -2.838], [0.0, 8.028, -1.419], [0.0, 0.0, -1.419], [0.0, 4.014, -1.419], [4.014, 8.028, -1.419], [4.014, 0.0, -1.419], [4.014, 4.014, -1.419], [0.0, 10.034, 0.0], [0.0, 2.007, 0.0], [0.0, 6.021, 0.0], [4.014, 10.034, 0.0], [4.014, 2.007, 0.0], [4.014, 6.021, 0.0], [2.007, 6.021, 1.419], [2.007, 10.034, 1.419], [2.007, 2.007, 1.419], [6.021, 6.021, 1.419], [6.021, 10.034, 1.419], [6.021, 2.007, 1.419], [2.007, 8.028, 2.838], [2.007, 0.0, 2.838], [2.007, 4.014, 2.838], [6.021, 8.028, 2.838], [6.021, 0.0, 2.838], [6.021, 4.014, 2.838], [4.014, 4.014, 4.257], [4.014, 8.028, 4.257], [4.014, 0.0, 4.257], [8.028, 4.014, 4.257], [8.028, 8.028, 4.257], [8.028, 0.0, 4.257], [4.014, 6.043, 5.691], [4.014, 10.004, 5.687], [4.014, 2.011, 5.651], [8.028, 6.043, 5.691], [8.027, 10.004, 5.686], [8.027, 2.011, 5.651], [2.007, 2.02, 7.054], [6.021, 2.02, 7.054], [2.007, 9.952, 7.117], [6.02, 9.951, 7.117], [2.007, 6.075, 7.126], [6.021, 6.075, 7.126], [2.007, 12.016, 8.398], [6.021, 12.016, 8.398], [2.007, 4.035, 8.454], [6.021, 4.035, 8.454], [6.02, 8.011, 8.694], [2.007, 8.011, 8.694], [4.014, 12.0, 9.775], [-0.0, 12.0, 9.775], [-0.0, 4.016, 9.862], [4.014, 4.016, 9.863], [4.013, 8.004, 10.189], [-0.0, 8.003, 10.189], [4.016, 1.948, 11.131], [0.001, 1.948, 11.131], [4.013, 10.197, 11.415], [-0.001, 10.197, 11.415], [8.026, 5.854, 11.507], [4.012, 5.854, 11.507], [2.009, 2.2, 12.46], [6.022, 2.2, 12.462], [6.019, 5.006, 12.804], [2.005, 5.006, 12.804], [2.005, 10.31, 12.872], [6.019, 10.311, 12.872], [4.01, 11.253, 14.26], [-0.001, 11.253, 14.26], [8.025, 5.46, 14.217], [4.012, 5.46, 14.217], [2.005, 0.772, 14.42], [6.018, 0.773, 14.421], [6.018, 6.964, 14.578], [2.005, 6.962, 14.578], [2.005, 3.246, 14.678], [6.019, 3.247, 14.68], [6.019, 9.211, 14.987], [2.005, 9.211, 14.988], [4.012, 1.471, 15.683], [-0.002, 1.471, 15.683], [4.011, 7.471, 15.861], [8.026, 7.471, 15.861], [-0.001, 3.786, 15.801], [4.011, 3.786, 15.802], [4.012, 9.774, 15.966], [8.025, 9.774, 15.966], [6.018, 5.455, 16.293], [2.004, 5.452, 16.293], [2.005, 11.648, 16.371], [6.019, 11.65, 16.373], [2.005, 2.362, 17.462], [2.005, 8.325, 17.705], [6.018, 2.357, 17.457], [6.018, 8.318, 17.702], [8.026, 6.685, 17.929], [8.024, 0.656, 17.784], [4.011, 6.685, 17.929], [4.013, 0.656, 17.784], [-0.002, 4.376, 18.016], [-0.0, 10.406, 18.124], [4.011, 4.375, 18.016], [4.01, 10.406, 18.124], [2.005, 6.01, 19.114], [2.005, 0.04, 19.119], [6.018, 6.008, 19.107], [6.019, 0.038, 19.124], [2.005, 3.708, 19.285], [2.005, 9.805, 19.414], [6.019, 3.708, 19.273], [6.018, 9.806, 19.401], [-0.0, 8.062, 19.704], [-0.001, 2.11, 19.533], [4.01, 8.062, 19.704], [4.01, 2.11, 19.533], [-0.018, 5.049, 20.937], [0.004, 10.961, 20.928], [4.027, 5.049, 20.938], [4.005, 10.96, 20.928], [2.005, 6.754, 21.239], [2.006, 0.733, 21.236], [6.019, 6.725, 21.249], [6.018, 0.729, 21.244], [2.005, 3.031, 21.452], [2.005, 9.029, 21.544], [6.019, 3.036, 21.426], [6.019, 9.015, 21.527], [-0.021, 7.3, 22.464], [-0.002, 1.32, 22.365], [4.031, 7.299, 22.464], [4.012, 1.321, 22.365], [0.01, 3.603, 22.658], [-0.018, 9.592, 22.71], [4.0, 3.604, 22.658], [4.028, 9.591, 22.71], [2.005, 5.397, 23.022], [2.005, 11.419, 23.052], [6.019, 5.284, 22.992], [6.019, 11.415, 23.062]]}}, {"contact_face": "(001)", "contact_strains_percent": [-2.0, -2.9], "area_angstrom2": 64.4, "formula": "Al37As31P25Ru48", "electron_barrier_eV": 0.62, "hole_barrier_eV": 1.37, "interface_energy_J_per_m2": 0.99, "rough_electron_barriers_at_the_semiconductors_upper_and_lower_faces_from_the_field_in_its_middle_eV": [0.7, 0.54], "depth_of_the_deepest_atom_whose_bonding_differs_from_the_bulks_angstrom": 4.3, "k_mesh": [6, 2, 1], "largest_force_eV_per_angstrom": 0.113, "relaxation_settled": true, "thickest_mixed_layer_angstrom": 0.5, "contact_atoms": 73, "contact_atoms_over_3.6_angstrom_from_the_semiconductors": 43, "structure_from_the_learned_potential": {"lattice_angstrom": [[4.014, 4.014, 0.0], [-8.028, 8.028, 0.0], [-0.495, 4.171, 38.271]], "species": ["Ru", "Ru", "Ru", "P", "P", "P", "Ru", "Ru", "Ru", "Ru", "P", "P", "Ru", "P", "Ru", "Ru", "Ru", "Ru", "Al", "Al", "Al", "Al", "Al", "As", "As", "As", "As", "Al", "Al", "Al", "Al", "As", "As", "As", "As", "Al", "Al", "Al", "Al", "As", "As", "As", "As", "Al", "Al", "Al", "Al", "As", "As", "As", "As", "Al", "Al", "Al", "Al", "As", "As", "As", "As", "Al", "Al", "Al", "Al", "As", "As", "As", "As", "Al", "Al", "Al", "Al", "As", "As", "As", "As", "Al", "Al", "Al", "Al", "As", "As", "As", "Al", "P", "Al", "Al", "Al", "Ru", "Ru", "Ru", "Ru", "P", "Ru", "P", "P", "Ru", "Ru", "Ru", "Ru", "P", "P", "P", "Ru", "Ru", "Ru", "Ru", "Ru", "Ru", "P", "P", "P", "Ru", "Ru", "Ru", "Ru", "Ru", "Ru", "P", "P", "P", "Ru", "Ru", "Ru", "Ru", "Ru", "Ru", "P", "P", "P", "Ru", "Ru", "Ru", "Ru", "Ru", "Ru", "P", "P", "P", "Ru", "Ru", "Ru"], "cartesian_positions_angstrom": [[-3.14, 8.319, -13.675], [2.167, 2.991, -13.652], [-0.618, 5.518, -13.348], [-5.492, 8.701, -13.388], [-2.822, 5.998, -13.255], [-0.131, 3.312, -13.235], [-7.064, 7.135, -13.247], [-4.301, 4.347, -13.076], [-1.791, 1.852, -13.061], [-4.681, 6.839, -11.876], [-2.24, 9.259, -11.826], [3.119, 3.918, -11.795], [0.678, 1.475, -11.776], [0.382, 6.513, -11.461], [-4.473, 9.711, -11.548], [0.92, 4.278, -11.332], [-2.042, 4.133, -11.308], [-1.851, 7.057, -11.309], [-6.744, 7.368, -10.469], [-4.14, 4.985, -10.312], [-1.243, 2.018, -10.208], [-3.951, 8.031, -9.872], [1.91, 2.045, -9.7], [-1.942, 4.009, -8.755], [-1.797, 7.754, -8.698], [1.943, 4.203, -8.577], [-6.076, 8.069, -8.206], [-3.859, 3.916, -7.199], [-0.05, 4.123, -7.176], [-3.876, 7.975, -7.052], [3.875, 4.062, -6.997], [-0.028, 2.104, -5.691], [-0.002, 6.034, -5.665], [-3.984, 5.934, -5.728], [-4.015, 10.015, -5.685], [-2.007, 10.034, -4.257], [2.007, 2.007, -4.257], [-2.007, 2.007, -4.257], [-2.007, 6.021, -4.257], [-6.021, 8.028, -2.838], [2.007, 4.014, -2.838], [-2.007, 4.014, -2.838], [-2.007, 8.028, -2.838], [0.0, 8.028, -1.419], [-4.014, 8.028, -1.419], [0.0, 0.0, -1.419], [0.0, 4.014, -1.419], [-4.014, 6.021, 0.0], [-4.014, 10.034, 0.0], [0.0, 2.007, 0.0], [0.0, 6.021, 0.0], [-2.007, 2.007, 1.419], [-2.007, 6.021, 1.419], [-2.007, 10.034, 1.419], [2.007, 2.007, 1.419], [-2.007, 4.014, 2.838], [-2.007, 8.028, 2.838], [-6.021, 8.028, 2.838], [2.007, 4.014, 2.838], [0.0, 0.0, 4.257], [0.0, 4.014, 4.257], [-4.014, 4.014, 4.257], [-4.014, 8.028, 4.257], [-0.035, 1.992, 5.69], [0.003, 6.031, 5.685], [-3.972, 6.023, 5.67], [-4.016, 10.036, 5.711], [-1.954, 10.001, 7.064], [-6.066, 10.006, 7.097], [-1.978, 6.08, 7.11], [-2.033, 2.021, 7.127], [1.832, 3.998, 8.512], [-5.919, 7.95, 8.504], [-2.071, 4.092, 8.533], [-1.892, 8.061, 8.604], [-4.062, 11.817, 9.644], [-3.9, 8.064, 9.98], [-0.186, 4.004, 10.05], [-3.914, 4.225, 10.12], [-0.087, 1.769, 10.842], [-3.975, 10.062, 11.353], [-3.472, 6.4, 11.77], [1.743, 2.124, 12.384], [-0.615, 4.635, 12.416], [-3.86, 4.006, 12.693], [-1.195, 1.557, 12.964], [-6.419, 7.171, 12.981], [-1.638, 6.414, 13.639], [1.042, 3.891, 13.98], [-4.359, 9.211, 13.958], [-4.441, 6.251, 13.994], [-2.075, 8.703, 14.084], [-1.787, 3.664, 14.151], [3.291, 3.435, 14.34], [0.62, 6.123, 14.332], [0.859, 1.0, 14.465], [-0.219, 7.96, 15.57], [-2.775, 10.555, 15.648], [2.457, 5.332, 15.734], [-2.634, 5.489, 15.752], [-5.291, 8.176, 15.822], [0.05, 2.862, 15.878], [-3.054, 7.722, 15.98], [-0.376, 5.123, 16.134], [2.4, 2.505, 16.193], [-4.826, 5.957, 17.497], [0.524, 0.59, 17.448], [-2.191, 3.318, 17.514], [-3.187, 10.269, 17.869], [2.145, 4.939, 17.929], [-0.541, 7.616, 17.813], [-4.77, 8.687, 18.018], [0.559, 3.35, 18.064], [-2.126, 6.037, 17.997], [-2.318, 8.485, 19.205], [3.031, 3.125, 19.197], [0.333, 5.825, 19.206], [-3.9, 6.909, 19.398], [1.446, 1.533, 19.392], [-1.249, 4.242, 19.425], [-6.26, 7.22, 19.747], [-0.912, 1.876, 19.792], [-3.598, 4.549, 19.725], [-4.256, 9.218, 21.065], [1.068, 3.859, 20.993], [-1.6, 6.55, 21.073], [-1.897, 8.912, 21.385], [3.446, 3.523, 21.412], [0.735, 6.238, 21.414], [-4.333, 6.478, 21.577], [1.024, 1.096, 21.61], [-1.692, 3.809, 21.625], [-2.76, 10.673, 22.802], [2.545, 5.329, 22.715], [-0.143, 8.054, 22.81], [-5.198, 8.244, 22.96], [0.12, 2.91, 22.847], [-2.572, 5.616, 22.978], [-2.844, 7.969, 23.288], [2.54, 2.572, 23.35], [-0.208, 5.338, 23.344]]}, "structure_relaxed_in_r2scan": {"lattice_angstrom": [[4.014, 4.014, 0.0], [-8.028, 8.028, 0.0], [-0.453, 4.183, 38.336]], "species": ["Ru", "Ru", "Ru", "P", "P", "P", "Ru", "Ru", "Ru", "Ru", "P", "P", "Ru", "P", "Ru", "Ru", "Ru", "Ru", "Al", "Al", "Al", "Al", "Al", "As", "As", "As", "As", "Al", "Al", "Al", "Al", "As", "As", "As", "As", "Al", "Al", "Al", "Al", "As", "As", "As", "As", "Al", "Al", "Al", "Al", "As", "As", "As", "As", "Al", "Al", "Al", "Al", "As", "As", "As", "As", "Al", "Al", "Al", "Al", "As", "As", "As", "As", "Al", "Al", "Al", "Al", "As", "As", "As", "As", "Al", "Al", "Al", "Al", "As", "As", "As", "Al", "P", "Al", "Al", "Al", "Ru", "Ru", "Ru", "Ru", "P", "Ru", "P", "P", "Ru", "Ru", "Ru", "Ru", "P", "P", "P", "Ru", "Ru", "Ru", "Ru", "Ru", "Ru", "P", "P", "P", "Ru", "Ru", "Ru", "Ru", "Ru", "Ru", "P", "P", "P", "Ru", "Ru", "Ru", "Ru", "Ru", "Ru", "P", "P", "P", "Ru", "Ru", "Ru", "Ru", "Ru", "Ru", "P", "P", "P", "Ru", "Ru", "Ru"], "cartesian_positions_angstrom": [[-3.233, 8.267, -13.652], [2.073, 2.935, -13.596], [-0.665, 5.521, -13.403], [-5.533, 8.68, -13.405], [-2.876, 5.975, -13.258], [-0.198, 3.302, -13.238], [-7.12, 7.104, -13.226], [-4.392, 4.335, -13.063], [-1.824, 1.782, -13.058], [-4.736, 6.824, -11.852], [-2.272, 9.218, -11.827], [3.064, 3.906, -11.772], [0.647, 1.44, -11.74], [0.346, 6.506, -11.532], [-4.524, 9.69, -11.533], [0.833, 4.24, -11.314], [-2.09, 4.096, -11.346], [-1.918, 7.004, -11.252], [-6.792, 7.331, -10.447], [-4.133, 5.005, -10.275], [-1.22, 2.066, -10.159], [-3.961, 8.034, -9.878], [1.902, 2.075, -9.689], [-1.93, 4.037, -8.735], [-1.786, 7.748, -8.688], [1.947, 4.228, -8.568], [-6.049, 8.094, -8.207], [-3.859, 3.922, -7.194], [-0.042, 4.14, -7.174], [-3.848, 7.987, -7.034], [3.885, 4.074, -6.994], [-0.022, 2.115, -5.682], [0.004, 6.044, -5.649], [-3.983, 5.939, -5.716], [-4.012, 10.029, -5.676], [-2.007, 10.034, -4.257], [2.007, 2.007, -4.257], [-2.007, 2.007, -4.257], [-2.007, 6.021, -4.257], [-6.021, 8.028, -2.838], [2.007, 4.014, -2.838], [-2.007, 4.014, -2.838], [-2.007, 8.028, -2.838], [0.0, 8.028, -1.419], [-4.014, 8.028, -1.419], [0.0, 0.0, -1.419], [0.0, 4.014, -1.419], [-4.014, 6.021, 0.0], [-4.014, 10.034, 0.0], [0.0, 2.007, 0.0], [0.0, 6.021, 0.0], [-2.007, 2.007, 1.419], [-2.007, 6.021, 1.419], [-2.007, 10.034, 1.419], [2.007, 2.007, 1.419], [-2.007, 4.014, 2.838], [-2.007, 8.028, 2.838], [-6.021, 8.028, 2.838], [2.007, 4.014, 2.838], [0.0, 0.0, 4.257], [0.0, 4.014, 4.257], [-4.014, 4.014, 4.257], [-4.014, 8.028, 4.257], [-0.02, 1.993, 5.675], [0.013, 6.031, 5.668], [-3.974, 6.027, 5.654], [-4.012, 10.037, 5.707], [-1.945, 10.002, 7.074], [-6.062, 10.004, 7.107], [-1.98, 6.091, 7.096], [-2.013, 2.033, 7.117], [1.846, 4.013, 8.492], [-5.905, 7.954, 8.51], [-2.044, 4.103, 8.489], [-1.876, 8.056, 8.581], [-4.06, 11.84, 9.655], [-3.865, 8.055, 9.983], [-0.167, 4.079, 10.026], [-3.877, 4.066, 10.106], [-0.083, 1.832, 10.789], [-3.905, 10.066, 11.342], [-3.452, 6.383, 11.741], [1.753, 2.119, 12.326], [-0.65, 4.65, 12.39], [-3.891, 3.967, 12.647], [-1.202, 1.552, 12.912], [-6.356, 7.224, 12.9], [-1.672, 6.396, 13.624], [1.006, 3.865, 13.911], [-4.382, 9.17, 13.872], [-4.459, 6.209, 13.981], [-2.09, 8.692, 14.085], [-1.805, 3.66, 14.142], [3.288, 3.422, 14.282], [0.602, 6.115, 14.302], [0.831, 0.998, 14.406], [-0.264, 7.921, 15.551], [-2.819, 10.538, 15.596], [2.426, 5.312, 15.684], [-2.68, 5.463, 15.774], [-5.327, 8.174, 15.797], [0.034, 2.845, 15.876], [-3.09, 7.705, 15.963], [-0.42, 5.091, 16.096], [2.352, 2.472, 16.117], [-4.845, 5.948, 17.496], [0.487, 0.564, 17.486], [-2.2, 3.294, 17.531], [-3.204, 10.248, 17.825], [2.129, 4.919, 17.891], [-0.558, 7.596, 17.797], [-4.785, 8.678, 17.988], [0.56, 3.335, 18.06], [-2.144, 6.031, 17.983], [-2.341, 8.467, 19.208], [3.023, 3.099, 19.215], [0.307, 5.811, 19.212], [-3.919, 6.895, 19.423], [1.434, 1.516, 19.403], [-1.266, 4.224, 19.428], [-6.254, 7.219, 19.709], [-0.92, 1.864, 19.755], [-3.6, 4.554, 19.698], [-4.245, 9.228, 21.143], [1.076, 3.862, 21.069], [-1.573, 6.582, 21.142], [-1.909, 8.904, 21.411], [3.442, 3.522, 21.423], [0.74, 6.236, 21.421], [-4.345, 6.463, 21.626], [1.021, 1.083, 21.621], [-1.705, 3.817, 21.632], [-2.766, 10.674, 22.867], [2.552, 5.348, 22.761], [-0.134, 8.051, 22.885], [-5.206, 8.238, 23.035], [0.114, 2.911, 22.918], [-2.566, 5.609, 23.041], [-2.849, 7.964, 23.335], [2.506, 2.575, 23.332], [-0.205, 5.306, 23.336]]}}], "notes_on_the_results": {"notes": ["the search could add or remove atoms at the chemical potentials given, as if from a reservoir, and the interface energy includes what that gained; had the two crystals been their only source, with pure elements left over, the same cells would give 1.48 J/m², or less if those elements reacted in turn"]}, "run_times": ["structure search with the learned potential PET-MAD, 2 runs (141 to 200 atoms): 839 to 1,026 s each on 16 vCPUs (AMD EPYC).", "r²SCAN relaxation in our DFT code, 2 runs (141 to 200 atoms): 190 to 317 s each on 16 vCPUs (AMD EPYC).", "r²SCAN single point in our DFT code (200 atoms): 1,032 s on 16 vCPUs (AMD EPYC).", "r²SCAN single point in our DFT code (141 atoms): 132 s on 16 vCPUs (AMD EPYC)."]}